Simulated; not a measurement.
{"formula": "Mn2Sc2O7", "space_group": "Fd-3m", "property": "Raman spectrum", "method": {"name": "harmonic modes at Γ, from force constants by displacements in r²SCAN+U, and Raman tensors by perturbation theory in PBEsol, with Placzek's formula for a powder's areas at 532 nm and 300 K, off resonance", "program": "The DFT code, with our own scripts for the modes, their symmetries and their areas", "known_error": "In our tests on 11 magnets with a gap, ten of them with a U, half of 62 measured Raman lines were met within 1.2%, and nine in ten within 3.8%."}, "notes": ["Strongest means of largest area. Widths aren't calculated, and a narrow line may stand taller.", "At third order the DFT code takes a magnet only in a GGA without a U, whose gap is usually far too narrow, and the response may then be several times too large. So the lines' areas, the permittivity and any longitudinal frequency are unsettled, and nothing that rests on them counts as a value.", "Only a few kinds of bond are examined in naming a mode's motion, so it may also stretch others.", "Scattering by magnons is left out.", "The remaining notes are on the crystal's structure and ground state.", "In our tests on oxides, the gap in r²SCAN with a U missed measured ones by 0.5 eV on average, and was about as often too wide as too narrow.", "r²SCAN+U can choose the wrong magnetic order, or give one to a crystal that really has none."], "caution": "Some of these results are doubtful; see the notes after them.", "structure": {"origin_choice": 2, "cell": {"a": 9.59}, "sites": [["Mn", "16c", 0, 0, 0], ["Sc", "16d", 0.5, 0.5, 0.5], ["O", "8b", 0.375, 0.375, 0.375], ["O", "48f", 0.3351, 0.125, 0.125]], "relaxed_in": "r²SCAN+U (U = 1.7 eV on Mn)", "starting_structure": "a calculated one from the Materials Project"}, "values": {"lines_allowed_by_symmetry": 6, "strongest_line_cm-1": null, "strongest_line_percent_of_area": null, "strongest_line_efficiency_1e-9_per_cm_per_sr": null, "total_efficiency_1e-9_per_cm_per_sr": null, "lines": [{"frequency_cm-1": 334, "symmetry": "T2g", "area_percent_of_strongest": null, "kinetic_energy_and_motion": "O 100%"}, {"frequency_cm-1": 392, "symmetry": "Eg", "area_percent_of_strongest": null, "kinetic_energy_and_motion": "O 100%"}, {"frequency_cm-1": 445, "symmetry": "T2g", "area_percent_of_strongest": null, "kinetic_energy_and_motion": "O 100%"}, {"frequency_cm-1": 520, "symmetry": "A1g", "area_percent_of_strongest": null, "kinetic_energy_and_motion": "O 100%"}, {"frequency_cm-1": 578, "symmetry": "T2g", "area_percent_of_strongest": null, "kinetic_energy_and_motion": "O 100%"}, {"frequency_cm-1": 783, "symmetry": "T2g", "area_percent_of_strongest": null, "kinetic_energy_and_motion": "O 100%; stretches Mn–O"}], "optical_modes_by_where_symmetry_allows_them": {"Raman": "A1g + Eg + 4T2g", "infrared": "7T1u", "neither Raman nor infrared": "3A2u + 3Eu + 2T1g + 4T2u"}, "mean_electronic_permittivity_in_PBEsol": null}, "ground_state": {"method": "r²SCAN+U", "program": "dft", "energy_above_hull_meV_per_atom": 0, "magnetic_order": "ferromagnetic"}, "notes_on_the_results": {"notes": ["By the unsettled areas, the line of largest area, at 334 cm⁻¹ and of symmetry T2g, has an efficiency of 1484 × 10⁻⁹ per cm and steradian, and 52% of the area of all the lines. Together, they have 2866 × 10⁻⁹ per cm and steradian.", "The line at 520 cm⁻¹ is 68% as strong as the strongest, so the calculation's error could make them change places.", "For the three strongest lines by the unsettled areas, the sites with at least 15% of the kinetic energy are: O2 (98%) in the T2g line at 334 cm⁻¹; O2 (100%) in the A1g line at 520 cm⁻¹; O2 (100%) in the Eg line at 392 cm⁻¹. An element's sites are numbered in the structure's order.", "With a least direct gap of only 1.79 eV in PBEsol, the Raman strengths are rough, and in our test a gap of 1.2 eV gave ZnO the wrong strongest line. They grow fast as a gap narrows, so any error in the gap shows in them, and a laser of 2.33 eV that is near the real gap, or above it, gives other strengths, by resonance.", "A separate calculation of its harmonic spectrum, by frozen waves, found no imaginary mode at its own wavevectors."]}, "run_times": {"this_property": ["r²SCAN+U finite-difference Γ-point phonons with their ground state (22 atoms, 4×4×4 k-mesh, spin-polarised): 1.9 min on 16 vCPUs (Intel Xeon).", "PBEsol single point, 3 runs (22 atoms, spin-polarised): from 6 s to 12 s (both of those: 4×4×4 k-mesh) on 4 vCPUs, summing to 29 s.", "PBEsol DFPT Raman tensors and χ⁽²⁾ with their ground state (22 atoms, 4×4×4 k-mesh, 6×6×6 k-mesh for the field's response in a reduced basis, spin-polarised): 28 min on 16 vCPUs (Intel Xeon).", "PBEsol single point with band energies, 2 runs (22 atoms, 6×6×6 k-mesh, spin-polarised): 21 s (bands at 20 k-points) and 22 s (bands at 11 k-points) on 4 vCPUs (Intel Xeon).", "Together these used 8.2 vCPU-hours."]}}